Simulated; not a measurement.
{"formula": "C7H14Cl2N6OS2", "space_group": "P-1", "property": "spin–orbit splittings at the band edges", "method": {"name": "r²SCAN with spin–orbit coupling", "program": "dft", "known_error": "In our tests on 11 semiconductors with no atom heavier than tellurium, r²SCAN's split-off energies were typically 5% under the measured ones (in Carrier and Wei, arXiv:cond-mat/0403409), while its gaps are usually too narrow, and its spin splittings have had only one test against measurement (Sakano et al., arXiv:1205.3005)."}, "notes": ["The bands, and so the gap, were made self-consistent with spin–orbit coupling, with no atom moved.", "The crystal has an inversion, which with time reversal keeps every level twofold, so no band's spins are split.", "Coordinates of k are in the reciprocal axes of the conventional cell.", "The remaining notes are on the crystal's structure and ground state.", "In a crystal of molecules, the gap in r²SCAN+rVV10 was typically 35 to 45% narrower than by G₀W₀ in our tests."], "structure": {"cell": {"a": 6.641, "b": 8.841, "c": 12.843, "alpha": 104.01, "beta": 97.14, "gamma": 109.9}, "sites": [["C", "2i", -0.0028, 0.2976, 0.0458], ["C", "2i", 0.0449, 0.2923, 0.9446], ["C", "2i", 0.0648, 0.8606, 0.1399], ["C", "2i", 0.16, 0.8489, 0.9457], ["C", "2i", 0.2775, 0.0061, 0.3558], ["C", "2i", 0.2821, 0.4796, 0.3408], ["C", "2i", 0.3149, 0.6856, 0.7882], ["H", "2i", 0.0773, 0.4114, 0.1151], ["H", "2i", 0.1619, 0.4015, 0.931], ["H", "2i", 0.145, 0.1524, 0.4487], ["H", "2i", 0.1539, 0.5229, 0.3154], ["H", "2i", 0.1937, 0.6321, 0.6246], ["H", "2i", 0.2667, 0.3646, 0.2783], ["H", "2i", 0.2613, 0.4513, 0.4176], ["H", "2i", 0.3415, 0.5109, 0.6598], ["H", "2i", 0.4214, 0.2, 0.5004], ["H", "2i", 0.3947, 0.9421, 0.6152], ["H", "2i", 0.4496, 0.5418, 0.8539], ["H", "2i", 0.4404, 0.8796, 0.2706], ["H", "2i", 0.469, 0.7292, 0.9454], ["H", "2i", 0.4985, 0.6496, 0.2955], ["O", "2i", 0.4949, 0.6105, 0.361], ["N", "2i", 0.2021, 0.9998, 0.1253], ["N", "2i", 0.2534, 0.9927, 0.0277], ["N", "2i", 0.2807, 0.6038, 0.6838], ["N", "2i", 0.2834, 0.1277, 0.4395], ["N", "2i", 0.4071, 0.6451, 0.8687], ["N", "2i", 0.4516, 0.9758, 0.3369], ["S", "2i", 0.0117, 0.8716, 0.2727], ["S", "2i", 0.2322, 0.8577, 0.8182], ["Cl", "2i", 0.1025, 0.7548, 0.5122], ["Cl", "2i", 0.4655, 0.6772, 0.1386]], "relaxed_in": "r²SCAN+rVV10", "starting_structure": "a measured one from the Crystallography Open Database"}, "values": {"r²SCAN_gap_without_the_coupling_eV": 3.06, "r²SCAN_gap_with_the_coupling_eV": 3.06, "valence_top_at": "zone-boundary point k = (0, 0.5, −0.5)", "conduction_bottom_at": "near k = (0.25, 0.33, 0.17)", "valence_spin_splitting_meV": 0, "valence_spin_splitting_coefficient_α_eV_Å": 0, "conduction_spin_splitting_meV": 0, "conduction_spin_splitting_coefficient_α_eV_Å": 0}, "ground_state": {"method": "r²SCAN+rVV10", "program": "dft", "energy_above_hull_meV_per_atom": 212, "magnetic_order": "none"}, "notes_on_the_results": {"notes": ["Without the coupling, neither edge is a threefold level that lies clear of the other bands, so no split-off energy is given.", "The remaining notes are on the crystal's structure and ground state.", "Its volume ends 5% smaller than in the measured structure from which it began. The calculation leaves out thermal and zero-point expansion."]}, "run_times": {"this_property": ["r²SCAN single point, 2 runs (64 atoms): 13 s (18 k-points) and 43 s (72 k-points) on 16 vCPUs (Intel Xeon).", "r²SCAN single point with band energies, 3 runs (64 atoms, 18 k-points): from 8 s (bands at 15 k-points) to 26 s (bands at 46 k-points) on 16 vCPUs, summing to 58 s.", "r²SCAN+SOC single point with band energies (64 atoms, 18 k-points, with a search for the band edges over many further k-points): 18 s on 16 vCPUs (AMD EPYC).", "Together these used 35 vCPU-minutes."]}}